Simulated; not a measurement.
{"formula": "NaClO3", "space_group": "P2_13", "property": "a first look at the mean thermal expansion and, from orthorhombic up, each axis's", "method": {"name": "quasi-harmonic phonons in a learned potential, starting from the crystal as relaxed in r²SCAN", "program": "the learned potential PET-MAD", "settings": {"potential": "PET-MAD"}, "in_general": "The potential, not DFT, relaxes the crystal, whose phonons are calculated with it pulled and pushed. Grüneisen's relation gives the expansion, at the volume of 0 K. A potential's phonons can change erratically with strain. Which axis expands most is often wrong. The potential gives the forces and stresses. Our own scripts relax the crystal and take its compliance and force constants by finite differences, phonopy interpolates those, and the scripts sum over the modes."}, "caution": "Some of these results are doubtful; see the notes after them.", "structure": {"cell": {"a": 6.539}, "sites": [["Na", "4a", 0.0692, 0.0692, 0.0692], ["Cl", "4a", 0.4152, 0.4152, 0.4152], ["O", "12b", 0.0007, 0.1993, 0.4063]], "relaxed_in": "r²SCAN", "starting_structure": "a measured one from the Crystallography Open Database"}, "values": {"mean_linear_thermal_expansion_at_300_K_by_a_learned_potential_in_10⁻⁶/K": null, "mean_linear_thermal_expansion_from_300_to_1000_K_by_a_learned_potential_in_10⁻⁶/K": null, "mean_Grüneisen_parameter_at_300_K_by_a_learned_potential": null, "thermal_pressure_coefficient_at_300_K_by_a_learned_potential_in_MPa/K": null, "Reuss_bulk_modulus_at_300_K_by_a_learned_potential_in_GPa": null, "heat_capacity_at_constant_pressure_at_300_K_by_a_learned_potential_in_J/(K·mol_of_atoms)": null, "thermal_expansion_along_a_at_300_K_by_a_learned_potential_in_10⁻⁶/K": null, "thermal_expansion_along_b_at_300_K_by_a_learned_potential_in_10⁻⁶/K": null, "thermal_expansion_along_c_at_300_K_by_a_learned_potential_in_10⁻⁶/K": null}, "notes_on_the_results": {"notes": ["Thermal expansion, quasi-harmonic to first order, in the learned potential PET-MAD, which learned r²SCAN: not settled, since on a structure that the potential relaxed and DFT didn't, the crystal's phonons, averaged over its pulls and pushes, have an imaginary mode of 30i cm⁻¹ at q = (0.15, 0.15, 0.15), which has 45% of its kinetic energy on O. It may be unstable, or turn so under a slight strain, but a potential can also invent such a mode. Here q is in the reciprocal axes of the conventional cell."]}, "run_times": {"this_calculation": ["The learned potential PET-MAD, relaxation (20 atoms): 13 s on 4 vCPUs (Intel Xeon).", "The learned potential PET-MAD, relaxation, and quasi-harmonic phonons in supercells (20-atom unit cell): 1.9 min on 4 vCPUs (Intel Xeon).", "Together these used 8.5 vCPU-minutes."]}}